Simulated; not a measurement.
{"formula": "Ca2MnNi2", "space_group": "C2/m", "property": "electric field gradients and quadrupole couplings", "method": {"name": "r²SCAN", "program": "our DFT code", "known_error": "In our tests on 74 crystals, none a known magnet or with a U, 83 quadrupole couplings lay typically 10% from the measured ones, but small ones can be far off, and in four salts with nearly degenerate d orbitals Fe's Mössbauer splittings were mostly 1.6 to 3 times too large."}, "notes": ["The gradients are for atoms at rest. Vzz is the tensor's principal value of largest size. A coupling is the size of eQVzz/h, for the isotope's tabulated quadrupole moment Q (Stone, IAEA, INDC(NDS)-0833, 2021). A site's number counts its element's sites in the structure's order.", "The gradients are those of the magnetic state, whose order, uneven filling of the orbitals or slight distortion can give a site a gradient or an asymmetry that the structure's symmetry forbids. Where it makes a site's atoms differ, the largest is given. An NQR line leaves out the hyperfine field of that order, which would split it.", "The remaining notes are on the crystal's structure and ground state.", "A non-collinear magnetic order, of which none was calculated, may be lower.", "r²SCAN can give a metal moments that are too large, or that the real one lacks, and can choose the wrong order."], "caution": "Some of these results are doubtful; see the notes after them.", "values": {"sites": {"Ca1": {"Vzz_1e21_V_per_m2": -2.47, "asymmetry": 0.93, "isotope": "43Ca", "quadrupole_coupling_size_MHz": 2.43, "highest_NQR_line_MHz": 0.472}, "Ca2": {"Vzz_1e21_V_per_m2": -2.6, "asymmetry": 0.67, "isotope": "43Ca", "quadrupole_coupling_size_MHz": 2.57, "highest_NQR_line_MHz": 0.524}, "Mn": {"Vzz_1e21_V_per_m2": 6.34, "asymmetry": 0.84, "Vzz_axis": "at 89° to its shortest bond (to Ni)", "isotope": "55Mn", "quadrupole_coupling_size_MHz": 50.6, "highest_NQR_line_MHz": 13.7}, "Ni1": {"Vzz_1e21_V_per_m2": 2.28, "asymmetry": 0.64, "isotope": "61Ni", "quadrupole_coupling_size_MHz": 8.93, "highest_NQR_line_MHz": 4.76}, "Ni2": {"Vzz_1e21_V_per_m2": -3.55, "asymmetry": 0.1, "isotope": "61Ni", "quadrupole_coupling_size_MHz": 13.9, "highest_NQR_line_MHz": 6.96}}}, "structure": {"cell": {"a": 9.867, "b": 5.378, "c": 8.154, "beta": 114.51}, "sites": [["Ca", "4i", 0.1954, 0, 0.3521], ["Ca", "4i", 0.2003, 0, 0.8454], ["Mn", "4i", 0.4959, 0, 0.2379], ["Ni", "4g", 0, 0.2231, 0], ["Ni", "4h", 0, 0.2621, 0.5]], "relaxed_in": "r²SCAN", "starting_structure": "a calculated one from the Alexandria database"}, "ground_state": {"method": "r²SCAN", "program": "our DFT code", "energy_above_hull_meV_per_atom": 92, "magnetic_order": "antiferromagnetic"}, "notes_on_the_results": {"notes": ["By Löwdin's projections, Mn's d orbitals hold 5.52 electrons, and dxy + dx²−y² − (dxz + dyz)/2 − dz² is +0.15, with z along the axis of Vzz. These counts move charge from anions to cations, so they compare only between sites with like neighbours, and to about 0.03 electron. A positive imbalance makes Vzz more positive, but uneven p orbitals, which aren't counted, often outweigh it.", "The gradient at Ni1 and Ni2 is less sure than the known error says. In our repeats of gradients over 0.3 × 10²¹ V/m² that passed our other checks, our DFT code's and VASP's sizes differed by over a quarter at 17 of 48 sites of Ni and 12 of 44 of Ir, against 4% of all others.", "At Ca1, Ca2, Ni1 and Ni2, a coarser mesh of k-points may change the gradient by up to a quarter, or by 0.04 × 10²¹ V/m² where it is small.", "Where the asymmetry is near 1, Vzz's sign and axis say little.", "The remaining notes are on the crystal's structure and ground state.", "The crystal's relaxation began in space group Immm with 5 atoms in the primitive cell, and didn't keep that symmetry.", "Against the structure on which the magnetic orders were first compared, the lowest one's relaxation shifts atoms by up to 0.17 Å."]}, "run_times": {"this_property": ["Our DFT code, r²SCAN single point with electric field gradients, 2 runs (20 atoms, spin-polarised): 32 s (243 k-points) and 78 s (576 k-points) on 16 vCPUs (AMD EPYC).", "Our DFT code, r²SCAN single point (20 atoms, 256 k-points, spin-polarised): 98 s on 16 vCPUs (Intel Xeon).", "Together these used 55 vCPU-minutes."]}}